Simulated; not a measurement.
{"formula": "CrMn5Ru2", "space_group": "C2", "property": "Bader charges", "method": {"name": "r²SCAN, with Bader's analysis of the density", "program": "our DFT code", "known_error": "In our tests on over 100 crystals, our DFT code's and VASP's mean charges of an element differed by 0.01 e in the median, and by about 0.3 e at most, in perchlorates, where our DFT code's match a calculation with all the electrons."}, "notes": ["Sites are numbered by element in the order of the structure's list, and are given only where an element's atoms differ by 0.05 e or more.", "A Bader charge is not an oxidation state: in a salt it's usually smaller, and in an alloy it also counts how the atoms share the space.", "Our own script averages the atoms' charges, and gives any maximum of the density on a bond between two like atoms of a non-metal or metalloid to those atoms.", "Electrons between the atoms, as in an electride, count as an atom's unless the density has a maximum there.", "The remaining notes are on the crystal's structure and ground state.", "r²SCAN puts the magnetic metals Cr, Fe and Co too low in energy beside many of their compounds, so one that has been made can seem unstable, most of all where that element is among its competing phases.", "r²SCAN can give a metal moments that are too large, or that the real one lacks, and can choose the wrong order.", "r²SCAN's large moments on Mn made several metals' volumes over 5% too large in our tests."], "caution": "The crystal's structure or ground state is in some doubt; see the notes after the results.", "values": {"mean_charges_e": {"Cr": 0.44, "Mn": 0.34, "Ru": -1.06}, "charges_of_unlike_sites_e": {"Mn1": 0.29, "Mn2": 0.3, "Mn3": 0.33, "Mn4": 0.38}, "mean_basin_volumes_Å3": {"Cr": 12.0, "Mn": 12.1, "Ru": 18.6}}, "structure": {"cell": {"a": 5.232, "b": 8.211, "c": 5.234, "beta": 102.51}, "sites": [["Cr", "2a", 0, 0, 0], ["Mn", "2a", 0, 0.5065, 0], ["Mn", "2b", 0, 0.0097, 0.5], ["Mn", "2b", 0, 0.495, 0.5], ["Mn", "4c", 0.2419, 0.7548, 0.2424], ["Ru", "4c", 0.2483, 0.2519, 0.2563]], "relaxed_in": "r²SCAN", "starting_structure": "a calculated one from the Alexandria database"}, "ground_state": {"method": "r²SCAN", "program": "our DFT code", "energy_above_hull_meV_per_atom": 46, "magnetic_order": "antiferromagnetic"}, "notes_on_the_results": {"notes": ["The remaining notes are on the crystal's structure and ground state.", "The crystal's relaxation began in space group P2 with 8 atoms in the primitive cell, and didn't keep that symmetry."]}, "run_times": {"this_property": ["Our DFT code, r²SCAN single point with Bader charges (16 atoms, 384 k-points, spin-polarised): 3.6 min on 16 vCPUs (Intel Xeon)."]}}